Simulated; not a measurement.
{"formula": "SrPS4", "space_group": "P-1", "property": "Seebeck coefficient against doping and temperature", "of": {"carriers": "holes"}, "method": {"name": "Boltzmann equation at a constant relaxation time, on r²SCAN's bands with spin–orbit coupling and without rVV10", "program": "The DFT code and BoltzTraP2 26.3.1", "known_error": "In our only tests with gaps over 1 eV in r²SCAN, on three oxides and TiCoSb, whose gaps reach 2.2 eV, it fell short of all 14 measured coefficients, typically by a third."}, "notes": ["BoltzTraP2 interpolated the bands from 400 k-points that symmetry leaves distinct, and misses further points near the edges by about 1 meV.", "Each mass is that of one parabolic band with as many holes and the same conductivity or Seebeck coefficient.", "The values without an axis are for grains of all orientations side by side. In so low a symmetry the axes are the conductivity's principal ones, which are found anew at each doping and temperature.", "While one sign of carrier conducts, the coefficient depends on how the relaxation time changes with energy, and not on its length. The second set of values has scattering in proportion to the density of states, which in doped crystals missed measurements by more, nearly always falling short, and sometimes had the wrong sign.", "The highest power factor is sought among the dopings of 10¹⁷ to 10²¹ per cm³ that give the coefficient the carriers' own sign, and leave the Fermi level within 0.5 eV of the gap.", "Doping only moves the Fermi level in the static crystal's bands, which is crude at 10²¹ per cm³. Phonon drag and polarons are left out, and whether the crystal can be so doped or so heated isn't calculated.", "The remaining notes are on the crystal's structure and ground state.", "The gap in r²SCAN+rVV10 is typically 20 to 30% too narrow, by our tests."], "structure": {"cell": {"a": 6.188, "b": 6.975, "c": 7.587, "alpha": 81.8, "beta": 86.6, "gamma": 66.59}, "sites": [["Sr", "2i", 0.1704, 0.236, 0.2793], ["P", "2i", 0.2091, 0.2168, 0.7544], ["S", "2i", 0.0828, 0.6813, 0.0974], ["S", "2i", 0.2561, 0.9545, 0.6453], ["S", "2i", 0.2805, 0.4379, 0.5899], ["S", "2i", 0.4898, 0.8658, 0.078]], "relaxed_in": "r²SCAN+rVV10", "starting_structure": "a calculated one from the Alexandria database"}, "values": {"net_doping_per_cm3": [1e+18, 1e+19, 1e+20, 1e+21], "seebeck_coefficient_microvolt_per_K": {"300 K": [500, 305, 137, 37], "600 K": [610, 412, 225, 76], "900 K": [673, 475, 281, 114]}, "seebeck_coefficient_with_scattering_by_density_of_states_microvolt_per_K": {"300 K": [431, 238, 69, 8], "600 K": [528, 331, 144, 17], "900 K": [591, 393, 200, 41]}, "seebeck_coefficient_by_axis_microvolt_per_K": {"best conducting": {"300 K": [503, 308, 141, 38], "600 K": [614, 417, 229, 73], "900 K": [671, 473, 279, 101]}, "second": {"300 K": [506, 312, 144, 36], "600 K": [614, 417, 228, 72], "900 K": [674, 476, 282, 118]}, "third": {"300 K": [482, 285, 108, 30], "600 K": [579, 382, 196, 114], "900 K": [678, 481, 294, 178]}}, "conductivity_over_relaxation_time_1e18_per_ohm_m_s": {"300 K": [0.029, 0.29, 2.6, 15], "600 K": [0.022, 0.22, 2.1, 13], "900 K": [0.017, 0.17, 1.6, 11]}, "conductivity_over_relaxation_time_by_axis_1e18_per_ohm_m_s": {"best conducting": {"300 K": [0.055, 0.55, 5.0, 32], "600 K": [0.043, 0.43, 4.1, 27], "900 K": [0.033, 0.33, 3.2, 22]}, "second": {"300 K": [0.019, 0.19, 1.7, 11], "600 K": [0.015, 0.15, 1.4, 9.2], "900 K": [0.011, 0.11, 1.1, 7.9]}, "third": {"300 K": [0.015, 0.14, 1.1, 3.2], "600 K": [0.0089, 0.087, 0.75, 3.6], "900 K": [0.0062, 0.062, 0.57, 4.1]}}, "fermi_level_below_the_valence_band_top_eV": {"300 K": [-0.08, -0.02, 0.06, 0.22], "600 K": [-0.24, -0.12, 0.01, 0.2], "900 K": [-0.42, -0.24, -0.06, 0.17]}, "conductivity_mass_in_electron_masses": {"300 K": [0.96, 0.97, 1.1, 1.8], "600 K": [1.3, 1.3, 1.4, 2.1], "900 K": [1.7, 1.7, 1.8, 2.5]}, "seebeck_mass_in_electron_masses": {"300 K": [1.1, 1.1, 1.2, 1.2], "600 K": [1.2, 1.2, 1.3, 1.3], "900 K": [1.3, 1.3, 1.4, 1.4]}, "highest_power_factor_over_relaxation_time_1e10_W_per_m_K2_s": {"300 K": 5.0, "600 K": 12, "900 K": 17}, "doping_at_that_power_factor_per_cm3": {"300 K": 2e+20, "600 K": 3e+20, "900 K": 4e+20}, "seebeck_coefficient_at_that_power_factor_microvolt_per_K": {"300 K": 111, "600 K": 157, "900 K": 170}, "gap_of_these_bands_eV": 2.35}, "ground_state": {"method": "r²SCAN+rVV10", "program": "dft", "energy_above_hull_meV_per_atom": 61, "magnetic_order": "none"}, "notes_on_the_results": {"notes": ["The bands have a gap of 2.35 eV, against a gap of 2.35 eV without spin–orbit coupling.", "Within 0.3 eV of their top, the valence bands have maxima at the zone-boundary point k = (0, 0.5, 0) (one valley). Here k is in the reciprocal axes of the conventional cell. Valleys with a barrier of under 15 meV between them count as one."]}, "run_times": {"this_property": ["r²SCAN single point (12 atoms, 48 k-points): 13 s on 4 vCPUs (AMD EPYC).", "r²SCAN single point (12 atoms, 140 k-points): 9 s on 16 vCPUs (AMD EPYC).", "r²SCAN single point with band energies (12 atoms, 48 k-points, bands at 102 k-points): 10 s on 16 vCPUs (AMD EPYC).", "r²SCAN single point with band energies (12 atoms, 48 k-points, bands at 14 k-points): 16 s on 4 vCPUs (AMD EPYC).", "r²SCAN+SOC single point with band energies, 3 runs (12 atoms, 48 k-points): from 14 s (bands at 60 k-points) to 69 s (bands at 309 k-points) on 16 vCPUs, summing to 2.2 min.", "BoltzTraP2, band interpolation and Boltzmann transport (12 atoms, 10 bands, 400 irreducible k-points): 8 s on 4 vCPUs (AMD EPYC).", "BoltzTraP2, band interpolation and search for valleys (12 atoms, 10 bands, 400 irreducible k-points): 5 s on 4 vCPUs (AMD EPYC).", "Together these used 43 vCPU-minutes."]}}